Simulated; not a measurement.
{"formula": "Tl2PbNb2O7", "space_group": "C2/m", "property": "relaxed structure and formation energy", "method": {"name": "r²SCAN+rVV10", "program": "dft", "known_error": "On layered crystals in our tests, it missed measured formation enthalpies by 0.08 eV per atom and volumes by 1.9% on average. Its competing phases and elements may have used any of our builds. Put on one zero, their energies agreed within 0.13 meV per atom in nine of ten, but about one magnetic run in fifty ended in another state."}, "notes": ["A learned potential took the relaxation's first steps, and DFT finished it. No distortion of lower symmetry was looked for, except any that an order of spins or orbitals brings, so the crystal may be unstable against one.", "The values with spin–orbit coupling rest on a further run, with no atom moved. All the others leave it out. In our tests on four compounds of Pb, formation energies lay 0.12 eV per atom below measured enthalpies on average without the coupling, and 0.03 below with it.", "The hull is built from a list of measured and predicted phases of these elements, in the same method. Most of those were relaxed by a learned potential and then loosely by DFT, which in a few left the potential's cell as it was.", "In our tests the cohesive energies of 22 transition metals missed by 0.4 eV per atom on average, and a compound carries its elements' errors in proportion.", "Without spin–orbit coupling, which lowers free atoms of Tl, Pb, Bi and Po, the cohesive energy is too high.", "A label such as O1 counts that element's sites, in the structure's order.", "The formation energy is relative to hcp Tl, fcc Pb, bcc Nb and O₂ molecules.", "Our list of phases has no other structure of this formula, so none was compared.", "The gap in r²SCAN+rVV10 is typically 20 to 30% too narrow, by our tests."], "values": {"formation_energy_eV_per_atom": -2.184, "energy_above_hull_meV_per_atom": 1, "cohesive_energy_eV_per_atom": 5.63, "band_gap_eV": 1.84, "gap_is_direct": false, "least_direct_gap_eV": 2.69, "density_g_per_cm3": 8.44, "volume_Å3_per_atom": 14.98, "magnetic_order": "none", "formation_energy_with_spin_orbit_eV_per_atom": -2.126, "band_gap_with_spin_orbit_eV": 1.83, "least_direct_gap_with_spin_orbit_eV": 2.68, "dimensions_of_bonding": 3, "is_polar": false, "nearest_neighbours_Å": {"Nb–O": 1.85, "Tl–O": 2.58, "Pb–O": 2.76}, "neighbours": {"Tl": "7 O at 2.58 to 3.16 Å [2 more O at 3.32 Å]", "Pb": "12 O at 2.76 to 2.83 Å [PbO₁₂ cuboctahedron]", "Nb": "6 O at 1.85 to 2.11 Å [NbO₆ octahedron, uneven bonds, angles 83 to 98°]", "O1": "2 Nb at 2.11 Å (180° apart) and 4 Pb (2 at 2.82 and 2 at 2.83 Å)", "O2": "1 Nb at 1.85 Å and 4 Tl (1 at 2.58, 2 at 2.87 and 1 at 2.92 Å)", "O3": "2 Nb at 1.94 and 2.08 Å (169° apart), 2 Pb at 2.76 and 2.80 Å and 1 Tl at 3.09 Å"}, "shortest_distances_of_other_pairs_Å": {"Pb–Nb": 3.46, "Tl–Tl": 3.51, "Tl–Nb": 3.56, "Pb–Pb": 4.0, "Nb–Nb": 4.0}, "lowest_mixture_of_other_formulas": [{"formula": "TlNbO3", "space_group": "Cc", "share_of_atoms": 0.536, "formation_energy_eV_per_atom": -2.359, "structure_is_from": "the Materials Project"}, {"formula": "Pb14Nb10O39", "space_group": "Amm2", "share_of_atoms": 0.375, "formation_energy_eV_per_atom": -2.296, "structure_is_from": "the Materials Project"}, {"formula": "Tl2O", "space_group": "R-3m", "share_of_atoms": 0.089, "formation_energy_eV_per_atom": -0.68, "structure_is_from": "the Materials Project"}], "energy_above_that_mixture_meV_per_atom": 1}, "structure": {"cell": {"a": 5.668, "b": 5.637, "c": 11.447, "beta": 100.58}, "sites": [["Tl", "4i", 0.1874, 0, 0.3939], ["Pb", "2a", 0, 0, 0], ["Nb", "4i", 0.4133, 0, 0.8125], ["O", "2b", 0, 0.5, 0], ["O", "4i", 0.3802, 0, 0.6484], ["O", "8j", 0.1898, 0.2528, 0.8279]], "relaxed_in": "r²SCAN+rVV10", "before_relaxation": {"source": "a calculated one from the Alexandria database", "space_group": "C2/m", "cell": {"a": 5.775, "b": 5.73, "c": 11.82, "beta": 100.15}, "sites": [["Tl", "4i", 0.1909, 0, 0.3895], ["Pb", "2a", 0, 0, 0], ["Nb", "4i", 0.4121, 0, 0.8161], ["O", "2b", 0, 0.5, 0], ["O", "4i", 0.3845, 0, 0.6545], ["O", "8j", 0.193, 0.253, 0.8309]]}}, "notes_on_the_results": {"notes": ["Through its 7 O, Tl shares a face with 1 Nb, edges with 8 Tl, 1 Pb and 2 Nb, and corners with 4 Tl, 2 Pb and 2 Nb. Through its 12 O, Pb shares faces with 4 Pb and 8 Nb, edges with 2 Tl, and corners with 4 Tl and 4 Pb. Through its 6 O, Nb shares faces with 1 Tl and 4 Pb, edges with 2 Tl, and corners with 2 Tl and 5 Nb (Nb–O–Nb 169 to 180°).", "No moments survive from a start with parallel spins.", "The band gap is indirect, from the zone-boundary point k = (0.5, 0.5, −0.5) to Γ. The least direct gap lies at a point near k = (0.04, 0, −0.5). Here k is in the reciprocal axes of the conventional cell."]}, "run_times": {"relaxation_and_ground_state": ["The learned potential PET-MAD, first guess at the structure, which DFT may not use (12 atoms): 16 s on 4 vCPUs (AMD EPYC).", "r²SCAN+rVV10 single point, 2 runs (12 atoms, 48 k-points): 9 s and 13 s (spin-polarised) on 4 vCPUs (Intel Xeon).", "r²SCAN+rVV10 relaxation, 2 runs (12 atoms): 8 s (48 k-points, 9 steps) and 10 s (256 k-points, 2 steps) on 16 vCPUs (Intel Xeon).", "r²SCAN+rVV10 single point with band energies (12 atoms, 48 k-points, bands at 103 k-points): 7 s on 16 vCPUs (Intel Xeon).", "r²SCAN+rVV10 single point with band energies, 4 runs (12 atoms, 48 k-points): from 6 s (bands at 6 k-points) to 13 s (bands at 29 k-points) on 4 vCPUs, summing to 36 s.", "r²SCAN+rVV10+SOC single point with band energies (12 atoms, 48 k-points, bands at 13 k-points): 14 s on 16 vCPUs (Intel Xeon).", "Together these used 15 vCPU-minutes."]}}